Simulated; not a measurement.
{"material": "amorphous Hf₀.₇Nd₀.₃O₁.₃₅N₀.₃₄ on 4H-SiC", "family": "amorphous insulators on GaN and silicon carbide", "design": {"channel": "4H-SiC", "host": "Hf", "guest": "Nd", "share": 0.3, "nitrogen": 0.2}, "what": "one periodic stack of amorphous Hf₀.₇Nd₀.₃O₁.₃₅N₀.₃₄ and 4H-SiC(0001), with two interfaces", "formula": "Hf24Nd10C120H24N14O54Si120", "method": "Quenched from the melt with the learned potential PET-MAD, and partly relaxed in r²SCAN (our DFT code) with the channel's inner planes held. The barriers use this stack's line-up, HSE06 edges for the channel, and dielectric-dependent PBE0 edges for the vibrating glass. The channel is two mirrored halves, whose backs are capped with hydrogen and face each other across a gap.", "check_against_measurements": {"summary": "Barriers for holes were compared with 18 photoemission values from three groups, mostly of simple oxides on GaN. A change of insulator within one group's values was 0.63 eV off, against 1.03 eV for predicting no change, but among the metal oxides alone it was hardly better than predicting no change. Barriers for electrons failed the same check (1.6 eV off, no better than no change), and oxynitrides, the interface's own dipole and the other properties are unchecked.", "properties": {"barrier for holes": {"bar": "missed, with an error in a change of 0.63 eV, where 0.5 was allowed and predicting no change gives 1.03", "least_change_taken_as_resolved": "0.65 eV"}}, "failed": {"barrier for electrons": "an error in a change of 1.63 eV, against a bar of 0.50 and 1.60 for predicting no change"}}, "known_limit": "Against 12 measured cases on GaN and SiC, ten of this method's conduction edges were within about 0.8 eV, as often high as low. MgO's was about 3 eV too low, and that of an oxide of Al and Ti 1.5 eV too high. So a change in the barrier for electrons between insulators was no better than predicting none. Where our DFT code holds a lanthanide's 4f shell in the core, it uses pslibrary's PAW files with an added f projector. That projector was set by agreement with VASP, so a repeat in VASP isn't wholly independent.", "caveats": ["The learned potential treated Nd as La. DFT has Nd with its 4f shell in the core, so the edges leave out any 4f levels.", "By our own rule, a cell is partly crystallised if its cations' strongest Bragg peak is over half a perfect crystal's. Glassy ones have 0.15 to 0.4 of it, and some lie between.", "The hybrid's gaps of these glasses can miss those of real films by about 2 eV either way. Silica's is 9.9 eV against a measured 8.9 (Afanas'ev and Stesmans, 2000), and MgO's barriers on GaN are 2.3 eV for holes and 0.1 for electrons, against a measured 1.2 and 2.8 (Supardan and colleagues, 2019)."], "against_photoemission": "This very pair wasn't compared. In the check's HfO₂ on 4H-SiC, the insulator's conduction edge over the channel's valence edge is 0.23 eV above one group's measured value, and the barrier for holes is 0.57 eV above one group's measured value. Nitrogen moves the valence edge, and this design may miss by another amount.", "quench_ps": 13.8, "partly_crystallised": false, "strongest_bragg_peak_of_the_cations": 0.22, "barriers_ev": {"electrons": 0.582, "holes": 0.919}, "r2scan_gap_at_one_k_point_ev": 1.538, "largest_force_left_ev_angstrom": 0.099, "structure_from_learned_potential": {"lattice_angstrom": [[9.228, 5.328, 0.0], [-9.228, 5.328, 0.0], [0.0, 0.0, 44.383]], "sites_fractional": [["Si", 0.0028, 0.5069, 0.6165], ["Si", 0.1689, 0.8414, 0.6181], ["Si", 0.0006, 0.0033, 0.6182], ["Si", 0.1671, 0.3365, 0.6168], ["Si", 0.3339, 0.6721, 0.619], ["Si", 0.3358, 0.1725, 0.6181], ["Si", 0.5027, 0.5069, 0.6169], ["Si", 0.6668, 0.8364, 0.6181], ["Si", 0.5002, 0.003, 0.6183], ["Si", 0.6657, 0.3369, 0.6171], ["Si", 0.8361, 0.6679, 0.6166], ["Si", 0.8336, 0.1728, 0.6171], ["C", 0.1689, 0.6729, 0.6037], ["C", 0.3359, 0.0057, 0.6035], ["C", 0.1671, 0.1695, 0.6037], ["C", 0.3335, 0.5048, 0.6043], ["C", 0.5005, 0.8361, 0.604], ["C", 0.5009, 0.3384, 0.6032], ["C", 0.6697, 0.6721, 0.6033], ["C", 0.8337, 0.0043, 0.6046], ["C", 0.6663, 0.1697, 0.6036], ["C", 0.8339, 0.5005, 0.603], ["C", 0.0011, 0.8378, 0.6035], ["C", 0.001, 0.3379, 0.6033], ["Si", 0.1674, 0.6681, 0.5609], ["Si", 0.3338, 0.001, 0.561], ["Si", 0.1667, 0.1667, 0.5609], ["Si", 0.3333, 0.501, 0.561], ["Si", 0.4998, 0.8336, 0.5611], ["Si", 0.5, 0.3339, 0.5607], ["Si", 0.6672, 0.6678, 0.5607], ["Si", 0.8332, 0.0004, 0.5611], ["Si", 0.6663, 0.167, 0.5608], ["Si", 0.8333, 0.4998, 0.5605], ["Si", 0.0004, 0.8345, 0.5609], ["Si", 0.0, 0.334, 0.5605], ["C", 0.1667, 0.5, 0.5467], ["C", 0.3333, 0.8333, 0.5467], ["C", 0.1667, 1.0, 0.5467], ["C", 0.3333, 0.3333, 0.5467], ["C", 0.5, 0.6667, 0.5467], ["C", 0.5, 0.1667, 0.5467], ["C", 0.6667, 0.5, 0.5467], ["C", 0.8333, 0.8333, 0.5467], ["C", 0.6667, 1.0, 0.5467], ["C", 0.8333, 0.3333, 0.5467], ["C", 0.0, 0.6667, 0.5467], ["C", 0.0, 0.1667, 0.5467], ["Si", 0.1667, 0.5, 0.504], ["Si", 0.3333, 0.8333, 0.504], ["Si", 0.1667, 1.0, 0.504], ["Si", 0.3333, 0.3333, 0.504], ["Si", 0.5, 0.6667, 0.504], ["Si", 0.5, 0.1667, 0.504], ["Si", 0.6667, 0.5, 0.504], ["Si", 0.8333, 0.8333, 0.504], ["Si", 0.6667, 1.0, 0.504], ["Si", 0.8333, 0.3333, 0.504], ["Si", 0.0, 0.6667, 0.504], ["Si", 0.0, 0.1667, 0.504], ["C", 0.1667, 0.6667, 0.4898], ["C", 0.3333, 0.0, 0.4898], ["C", 0.1667, 0.1667, 0.4898], ["C", 0.3333, 0.5, 0.4898], ["C", 0.5, 0.8333, 0.4898], ["C", 0.5, 0.3333, 0.4898], ["C", 0.6667, 0.6667, 0.4898], ["C", 0.8333, 0.0, 0.4898], ["C", 0.6667, 0.1667, 0.4898], ["C", 0.8333, 0.5, 0.4898], ["C", 0.0, 0.8333, 0.4898], ["C", 0.0, 0.3333, 0.4898], ["Si", 0.1667, 0.6667, 0.4472], ["Si", 0.3333, 0.0, 0.4472], ["Si", 0.1667, 0.1667, 0.4472], ["Si", 0.3333, 0.5, 0.4472], ["Si", 0.5, 0.8333, 0.4472], ["Si", 0.5, 0.3333, 0.4472], ["Si", 0.6667, 0.6667, 0.4472], ["Si", 0.8333, 0.0, 0.4472], ["Si", 0.6667, 0.1667, 0.4472], ["Si", 0.8333, 0.5, 0.4472], ["Si", 0.0, 0.8333, 0.4472], ["Si", 0.0, 0.3333, 0.4472], ["C", 1.0, 0.5, 0.4332], ["C", 0.1667, 0.8333, 0.4332], ["C", 0.0, 0.0, 0.4332], ["C", 0.1667, 0.3333, 0.4332], ["C", 0.3333, 0.6667, 0.4332], ["C", 0.3333, 0.1667, 0.4332], ["C", 0.5, 0.5, 0.4332], ["C", 0.6667, 0.8333, 0.4332], ["C", 0.5, 1.0, 0.4332], ["C", 0.6667, 0.3333, 0.4332], ["C", 0.8333, 0.6667, 0.4332], ["C", 0.8333, 0.1667, 0.4332], ["Si", 1.0, 0.5, 0.3905], ["Si", 0.1667, 0.8333, 0.3905], ["Si", 0.0, 0.0, 0.3905], ["Si", 0.1667, 0.3333, 0.3905], ["Si", 0.3333, 0.6667, 0.3905], ["Si", 0.3333, 0.1667, 0.3905], ["Si", 0.5, 0.5, 0.3905], ["Si", 0.6667, 0.8333, 0.3905], ["Si", 0.5, 1.0, 0.3905], ["Si", 0.6667, 0.3333, 0.3905], ["Si", 0.8333, 0.6667, 0.3905], ["Si", 0.8333, 0.1667, 0.3905], ["C", 0.1667, 0.6667, 0.3763], ["C", 0.3333, 0.0, 0.3763], ["C", 0.1667, 0.1667, 0.3763], ["C", 0.3333, 0.5, 0.3763], ["C", 0.5, 0.8333, 0.3763], ["C", 0.5, 0.3333, 0.3763], ["C", 0.6667, 0.6667, 0.3763], ["C", 0.8333, 0.0, 0.3763], ["C", 0.6667, 0.1667, 0.3763], ["C", 0.8333, 0.5, 0.3763], ["C", 0.0, 0.8333, 0.3763], ["C", 0.0, 0.3333, 0.3763], ["H", 0.1667, 0.6667, 0.3522], ["H", 0.3333, 0.0, 0.3522], ["H", 0.1667, 0.1667, 0.3522], ["H", 0.3333, 0.5, 0.3522], ["H", 0.5, 0.8333, 0.3522], ["H", 0.5, 0.3333, 0.3522], ["H", 0.6667, 0.6667, 0.3522], ["H", 0.8333, 0.0, 0.3522], ["H", 0.6667, 0.1667, 0.3522], ["H", 0.8333, 0.5, 0.3522], ["H", 0.0, 0.8333, 0.3522], ["H", 0.0, 0.3333, 0.3522], ["Si", 0.9983, 0.5031, 0.9998], ["Si", 0.1681, 0.8364, 0.9974], ["Si", 0.0024, 0.0015, 0.9986], ["Si", 0.1631, 0.3313, 0.9975], ["Si", 0.3298, 0.6674, 0.0003], ["Si", 0.332, 0.1674, 0.9999], ["Si", 0.5002, 0.4997, 0.0016], ["Si", 0.6616, 0.8312, 0.001], ["Si", 0.4979, 0.0019, 0.9963], ["Si", 0.6677, 0.3341, 0.0006], ["Si", 0.8318, 0.6665, 0.0011], ["Si", 0.8338, 0.1683, 0.0084], ["C", 0.1649, 0.6689, 0.0136], ["C", 0.3331, 0.0008, 0.0132], ["C", 0.1649, 0.1677, 0.0136], ["C", 0.3306, 0.4992, 0.0132], ["C", 0.4965, 0.8352, 0.0138], ["C", 0.5002, 0.3327, 0.0145], ["C", 0.6662, 0.6674, 0.0153], ["C", 0.8337, 0.9997, 0.0134], ["C", 0.6648, 0.1656, 0.0137], ["C", 0.8327, 0.5003, 0.0148], ["C", 0.0007, 0.8349, 0.0129], ["C", 0.0005, 0.3364, 0.0144], ["Si", 0.1666, 0.6679, 0.0564], ["Si", 0.333, 0.9994, 0.0559], ["Si", 0.1665, 0.1668, 0.0563], ["Si", 0.3327, 0.4996, 0.0563], ["Si", 0.4984, 0.8335, 0.0564], ["Si", 0.4999, 0.3332, 0.0569], ["Si", 0.6663, 0.6665, 0.0573], ["Si", 0.8338, 0.9993, 0.0574], ["Si", 0.6652, 0.1661, 0.0573], ["Si", 0.8333, 0.5004, 0.057], ["Si", 0.0012, 0.8341, 0.0562], ["Si", 0.001, 0.3347, 0.0575], ["C", 0.1667, 0.5, 0.0708], ["C", 0.3333, 0.8333, 0.0708], ["C", 0.1667, 1.0, 0.0708], ["C", 0.3333, 0.3333, 0.0708], ["C", 0.5, 0.6667, 0.0708], ["C", 0.5, 0.1667, 0.0708], ["C", 0.6667, 0.5, 0.0708], ["C", 0.8333, 0.8333, 0.0708], ["C", 0.6667, 1.0, 0.0708], ["C", 0.8333, 0.3333, 0.0708], ["C", 0.0, 0.6667, 0.0708], ["C", 0.0, 0.1667, 0.0708], ["Si", 0.1667, 0.5, 0.1135], ["Si", 0.3333, 0.8333, 0.1135], ["Si", 0.1667, 1.0, 0.1135], ["Si", 0.3333, 0.3333, 0.1135], ["Si", 0.5, 0.6667, 0.1135], ["Si", 0.5, 0.1667, 0.1135], ["Si", 0.6667, 0.5, 0.1135], ["Si", 0.8333, 0.8333, 0.1135], ["Si", 0.6667, 1.0, 0.1135], ["Si", 0.8333, 0.3333, 0.1135], ["Si", 0.0, 0.6667, 0.1135], ["Si", 0.0, 0.1667, 0.1135], ["C", 0.1667, 0.6667, 0.1277], ["C", 0.3333, 0.0, 0.1277], ["C", 0.1667, 0.1667, 0.1277], ["C", 0.3333, 0.5, 0.1277], ["C", 0.5, 0.8333, 0.1277], ["C", 0.5, 0.3333, 0.1277], ["C", 0.6667, 0.6667, 0.1277], ["C", 0.8333, 0.0, 0.1277], ["C", 0.6667, 0.1667, 0.1277], ["C", 0.8333, 0.5, 0.1277], ["C", 0.0, 0.8333, 0.1277], ["C", 0.0, 0.3333, 0.1277], ["Si", 0.1667, 0.6667, 0.1702], ["Si", 0.3333, 0.0, 0.1702], ["Si", 0.1667, 0.1667, 0.1702], ["Si", 0.3333, 0.5, 0.1702], ["Si", 0.5, 0.8333, 0.1702], ["Si", 0.5, 0.3333, 0.1702], ["Si", 0.6667, 0.6667, 0.1702], ["Si", 0.8333, 0.0, 0.1702], ["Si", 0.6667, 0.1667, 0.1702], ["Si", 0.8333, 0.5, 0.1702], ["Si", 0.0, 0.8333, 0.1702], ["Si", 0.0, 0.3333, 0.1702], ["C", 1.0, 0.5, 0.1843], ["C", 0.1667, 0.8333, 0.1843], ["C", 0.0, 0.0, 0.1843], ["C", 0.1667, 0.3333, 0.1843], ["C", 0.3333, 0.6667, 0.1843], ["C", 0.3333, 0.1667, 0.1843], ["C", 0.5, 0.5, 0.1843], ["C", 0.6667, 0.8333, 0.1843], ["C", 0.5, 1.0, 0.1843], ["C", 0.6667, 0.3333, 0.1843], ["C", 0.8333, 0.6667, 0.1843], ["C", 0.8333, 0.1667, 0.1843], ["Si", 1.0, 0.5, 0.2269], ["Si", 0.1667, 0.8333, 0.2269], ["Si", 0.0, 0.0, 0.2269], ["Si", 0.1667, 0.3333, 0.2269], ["Si", 0.3333, 0.6667, 0.2269], ["Si", 0.3333, 0.1667, 0.2269], ["Si", 0.5, 0.5, 0.2269], ["Si", 0.6667, 0.8333, 0.2269], ["Si", 0.5, 1.0, 0.2269], ["Si", 0.6667, 0.3333, 0.2269], ["Si", 0.8333, 0.6667, 0.2269], ["Si", 0.8333, 0.1667, 0.2269], ["C", 0.1667, 0.6667, 0.2411], ["C", 0.3333, 0.0, 0.2411], ["C", 0.1667, 0.1667, 0.2411], ["C", 0.3333, 0.5, 0.2411], ["C", 0.5, 0.8333, 0.2411], ["C", 0.5, 0.3333, 0.2411], ["C", 0.6667, 0.6667, 0.2411], ["C", 0.8333, 0.0, 0.2411], ["C", 0.6667, 0.1667, 0.2411], ["C", 0.8333, 0.5, 0.2411], ["C", 0.0, 0.8333, 0.2411], ["C", 0.0, 0.3333, 0.2411], ["H", 0.1667, 0.6667, 0.2652], ["H", 0.3333, 0.0, 0.2652], ["H", 0.1667, 0.1667, 0.2652], ["H", 0.3333, 0.5, 0.2652], ["H", 0.5, 0.8333, 0.2652], ["H", 0.5, 0.3333, 0.2652], ["H", 0.6667, 0.6667, 0.2652], ["H", 0.8333, 0.0, 0.2652], ["H", 0.6667, 0.1667, 0.2652], ["H", 0.8333, 0.5, 0.2652], ["H", 0.0, 0.8333, 0.2652], ["H", 0.0, 0.3333, 0.2652], ["O", 0.3447, 0.3477, 0.7065], ["Hf", 0.8588, 0.7331, 0.8184], ["Hf", 0.7362, 0.0115, 0.8219], ["O", 0.6732, 0.3338, 0.9639], ["O", 0.8112, 0.5363, 0.9046], ["O", 0.6623, 0.8346, 0.6559], ["Hf", 0.6776, 0.7948, 0.7584], ["O", 0.2667, 0.9226, 0.7686], ["O", 0.1732, 0.8383, 0.9602], ["Nd", 0.6983, 0.0941, 0.9148], ["N", 0.1995, 0.1739, 0.9004], ["O", 0.8386, 0.3316, 0.7073], ["O", 0.6568, 0.3333, 0.6548], ["O", 0.9913, 0.6954, 0.7819], ["Hf", 0.3666, 0.4021, 0.8814], ["O", 0.6218, 0.9694, 0.8619], ["O", 0.6342, 0.0146, 0.7117], ["Nd", 0.8268, 0.7824, 0.6892], ["Nd", 0.8418, 0.5018, 0.7445], ["O", 0.5569, 0.7322, 0.7198], ["Hf", 0.1627, 0.1651, 0.6827], ["O", 0.8736, 0.8756, 0.7417], ["Hf", 0.1889, 0.7912, 0.8685], ["O", 0.1318, 0.6391, 0.8365], ["O", 0.1271, 0.5193, 0.7089], ["O", 0.6803, 0.241, 0.8768], ["O", 0.8432, 0.3166, 0.7723], ["O", 0.9336, 0.1793, 0.8219], ["Hf", 0.5067, 0.8338, 0.6841], ["Nd", 0.9454, 0.1726, 0.759], ["O", 0.9722, 0.293, 0.9117], ["O", 0.0255, 0.9223, 0.8042], ["O", 0.1367, 0.5436, 0.7802], ["O", 0.2568, 0.3292, 0.8429], ["O", 0.5116, 0.1972, 0.7073], ["O", 0.3167, 0.5114, 0.9112], ["N", 0.355, 0.9823, 0.8949], ["O", 0.3247, 0.6661, 0.9622], ["N", 0.3365, 0.1798, 0.657], ["O", 0.6926, 0.6561, 0.7873], ["Hf", 0.0761, 0.9066, 0.7582], ["Hf", 0.5022, 0.0847, 0.8522], ["O", 0.3282, 0.172, 0.9637], ["Hf", 0.1187, 0.4741, 0.9321], ["O", 0.8242, 0.6545, 0.9644], ["Hf", 0.3499, 0.8493, 0.9314], ["Hf", 0.126, 0.6886, 0.6857], ["O", 0.4886, 0.254, 0.7709], ["O", 0.9987, 0.9998, 0.9615], ["O", 0.675, 0.6772, 0.9163], ["Nd", 0.9487, 0.4152, 0.8183], ["N", 0.5601, 0.5549, 0.8607], ["Hf", 0.5287, 0.3891, 0.6834], ["Hf", 0.6651, 0.4808, 0.9379], ["N", 0.5156, 0.8249, 0.9106], ["Hf", 0.6687, 0.1763, 0.684], ["N", 0.136, 0.3248, 0.96], ["Hf", 0.3559, 0.1507, 0.9208], ["Hf", 0.0068, 0.3507, 0.6825], ["O", 0.0275, 0.2082, 0.7087], ["Hf", 0.329, 0.2325, 0.7451], ["Nd", 0.5336, 0.0519, 0.7634], ["Hf", 0.5037, 0.6705, 0.9374], ["O", 0.3375, 0.6828, 0.6565], ["O", 0.6788, 0.5289, 0.7112], ["N", 0.5083, 0.0055, 0.6576], ["O", 0.513, 0.5051, 0.9646], ["O", 0.5125, 0.5154, 0.6536], ["N", 0.7902, 0.8623, 0.8389], ["N", 0.1738, 0.851, 0.6565], ["Hf", 0.33, 0.011, 0.6832], ["O", 0.0138, 0.5139, 0.6544], ["O", 0.3249, 0.8246, 0.7059], ["Nd", 0.9478, 0.7991, 0.9226], ["O", 0.3223, 0.908, 0.8327], ["O", 0.0263, 0.8265, 0.8668], ["O", 0.6532, 0.8244, 0.9651], ["O", 0.1403, 0.1235, 0.7668], ["O", 0.1536, 0.3292, 0.6544], ["Nd", 0.0663, 0.0763, 0.8483], ["N", 0.197, 0.0427, 0.7145], ["N", 0.5074, 0.3491, 0.9073], ["O", 0.0019, 0.5044, 0.9633], ["O", 0.006, 0.7184, 0.7164], ["N", 0.8594, 0.9786, 0.9025], ["O", 0.4129, 0.7766, 0.778], ["O", 0.0005, 0.0083, 0.6558], ["O", 0.4838, 0.2614, 0.8454], ["O", 0.6117, 0.1104, 0.8139], ["Hf", 0.2244, 0.7499, 0.7961], ["O", 0.8357, 0.1926, 0.6549], ["Nd", 0.3088, 0.576, 0.7435], ["Nd", 0.4717, 0.4209, 0.8099], ["Hf", 0.6689, 0.4313, 0.8701], ["N", 0.4986, 0.0092, 0.9582], ["O", 0.164, 0.6755, 0.9072], ["O", 0.8424, 0.6577, 0.6528], ["Hf", 0.6739, 0.8096, 0.8795], ["Hf", 0.0373, 0.1516, 0.9275], ["N", 0.72, 0.9804, 0.776], ["O", 0.8022, 0.5243, 0.8334], ["O", 0.3428, 0.4082, 0.7666]]}, "structure_after_r2scan": {"lattice_angstrom": [[9.228, 5.328, 0.0], [-9.228, 5.328, 0.0], [0.0, 0.0, 44.383]], "sites_fractional": [["Si", 0.0025, 0.5032, 0.6167], ["Si", 0.1677, 0.8365, 0.6181], ["Si", 0.9978, 0.9976, 0.6183], ["Si", 0.1656, 0.332, 0.617], ["Si", 0.3336, 0.6684, 0.6185], ["Si", 0.3338, 0.1687, 0.6183], ["Si", 0.5013, 0.5031, 0.6168], ["Si", 0.6661, 0.8325, 0.6183], ["Si", 0.5, 0.9994, 0.6181], ["Si", 0.6645, 0.334, 0.617], ["Si", 0.8359, 0.6655, 0.6175], ["Si", 0.8333, 0.1696, 0.617], ["C", 0.1681, 0.6691, 0.6035], ["C", 0.335, 0.0025, 0.6036], ["C", 0.165, 0.1653, 0.6038], ["C", 0.3322, 0.5006, 0.6041], ["C", 0.5006, 0.8331, 0.6037], ["C", 0.4996, 0.3352, 0.6031], ["C", 0.669, 0.6688, 0.6036], ["C", 0.8325, 0.0009, 0.6046], ["C", 0.6662, 0.1674, 0.6035], ["C", 0.8335, 0.4983, 0.6033], ["C", 0.0001, 0.8343, 0.6034], ["C", 0.0007, 0.3348, 0.6032], ["Si", 0.1672, 0.6674, 0.561], ["Si", 0.3337, 0.0005, 0.5611], ["Si", 0.1663, 0.1659, 0.561], ["Si", 0.3329, 0.5002, 0.5611], ["Si", 0.4999, 0.8331, 0.5611], ["Si", 0.4997, 0.3332, 0.5608], ["Si", 0.6673, 0.6673, 0.561], ["Si", 0.833, 0.9998, 0.5612], ["Si", 0.6662, 0.1666, 0.5608], ["Si", 0.8333, 0.4995, 0.5608], ["Si", 0.0002, 0.8338, 0.561], ["Si", 0.0, 0.3336, 0.5606], ["C", 0.1667, 0.5, 0.5467], ["C", 0.3333, 0.8333, 0.5467], ["C", 0.1667, 1.0, 0.5467], ["C", 0.3333, 0.3333, 0.5467], ["C", 0.5, 0.6667, 0.5467], ["C", 0.5, 0.1667, 0.5467], ["C", 0.6667, 0.5, 0.5467], ["C", 0.8333, 0.8333, 0.5467], ["C", 0.6667, 1.0, 0.5467], ["C", 0.8333, 0.3333, 0.5467], ["C", 0.0, 0.6667, 0.5467], ["C", 0.0, 0.1667, 0.5467], ["Si", 0.1667, 0.5, 0.504], ["Si", 0.3333, 0.8333, 0.504], ["Si", 0.1667, 1.0, 0.504], ["Si", 0.3333, 0.3333, 0.504], ["Si", 0.5, 0.6667, 0.504], ["Si", 0.5, 0.1667, 0.504], ["Si", 0.6667, 0.5, 0.504], ["Si", 0.8333, 0.8333, 0.504], ["Si", 0.6667, 1.0, 0.504], ["Si", 0.8333, 0.3333, 0.504], ["Si", 0.0, 0.6667, 0.504], ["Si", 0.0, 0.1667, 0.504], ["C", 0.1667, 0.6667, 0.4898], ["C", 0.3333, 0.0, 0.4898], ["C", 0.1667, 0.1667, 0.4898], ["C", 0.3333, 0.5, 0.4898], ["C", 0.5, 0.8333, 0.4898], ["C", 0.5, 0.3333, 0.4898], ["C", 0.6667, 0.6667, 0.4898], ["C", 0.8333, 0.0, 0.4898], ["C", 0.6667, 0.1667, 0.4898], ["C", 0.8333, 0.5, 0.4898], ["C", 0.0, 0.8333, 0.4898], ["C", 0.0, 0.3333, 0.4898], ["Si", 0.1667, 0.6667, 0.4472], ["Si", 0.3333, 0.0, 0.4472], ["Si", 0.1667, 0.1667, 0.4472], ["Si", 0.3333, 0.5, 0.4472], ["Si", 0.5, 0.8333, 0.4472], ["Si", 0.5, 0.3333, 0.4472], ["Si", 0.6667, 0.6667, 0.4472], ["Si", 0.8333, 0.0, 0.4472], ["Si", 0.6667, 0.1667, 0.4472], ["Si", 0.8333, 0.5, 0.4472], ["Si", 0.0, 0.8333, 0.4472], ["Si", 0.0, 0.3333, 0.4472], ["C", 1.0, 0.5, 0.4332], ["C", 0.1667, 0.8333, 0.4332], ["C", 0.0, 0.0, 0.4332], ["C", 0.1667, 0.3333, 0.4332], ["C", 0.3333, 0.6667, 0.4332], ["C", 0.3333, 0.1667, 0.4332], ["C", 0.5, 0.5, 0.4332], ["C", 0.6667, 0.8333, 0.4332], ["C", 0.5, 1.0, 0.4332], ["C", 0.6667, 0.3333, 0.4332], ["C", 0.8333, 0.6667, 0.4332], ["C", 0.8333, 0.1667, 0.4332], ["Si", 1.0, 0.5, 0.3905], ["Si", 0.1667, 0.8333, 0.3905], ["Si", 0.0, 0.0, 0.3905], ["Si", 0.1667, 0.3333, 0.3905], ["Si", 0.3333, 0.6667, 0.3905], ["Si", 0.3333, 0.1667, 0.3905], ["Si", 0.5, 0.5, 0.3905], ["Si", 0.6667, 0.8333, 0.3905], ["Si", 0.5, 1.0, 0.3905], ["Si", 0.6667, 0.3333, 0.3905], ["Si", 0.8333, 0.6667, 0.3905], ["Si", 0.8333, 0.1667, 0.3905], ["C", 0.1667, 0.6667, 0.3763], ["C", 0.3333, 0.0, 0.3763], ["C", 0.1667, 0.1667, 0.3763], ["C", 0.3333, 0.5, 0.3763], ["C", 0.5, 0.8333, 0.3763], ["C", 0.5, 0.3333, 0.3763], ["C", 0.6667, 0.6667, 0.3763], ["C", 0.8333, 0.0, 0.3763], ["C", 0.6667, 0.1667, 0.3763], ["C", 0.8333, 0.5, 0.3763], ["C", 0.0, 0.8333, 0.3763], ["C", 0.0, 0.3333, 0.3763], ["H", 0.1667, 0.6667, 0.3522], ["H", 0.3333, 0.0, 0.3522], ["H", 0.1667, 0.1667, 0.3522], ["H", 0.3333, 0.5, 0.3522], ["H", 0.5, 0.8333, 0.3522], ["H", 0.5, 0.3333, 0.3522], ["H", 0.6667, 0.6667, 0.3522], ["H", 0.8333, 0.0, 0.3522], ["H", 0.6667, 0.1667, 0.3522], ["H", 0.8333, 0.5, 0.3522], ["H", 0.0, 0.8333, 0.3522], ["H", 0.0, 0.3333, 0.3522], ["Si", 0.9988, 0.5006, 0.9996], ["Si", 0.1679, 0.834, 0.997], ["Si", 0.002, 0.9978, 0.9987], ["Si", 0.1638, 0.3285, 0.9978], ["Si", 0.3311, 0.6648, 0.9998], ["Si", 0.3317, 0.1654, 0.9998], ["Si", 0.5011, 0.4976, 0.0013], ["Si", 0.6613, 0.8285, 0.0003], ["Si", 0.4983, 0.0008, 0.9957], ["Si", 0.6681, 0.3324, 0.0005], ["Si", 0.832, 0.6642, 0.0008], ["Si", 0.8343, 0.1669, 0.0079], ["C", 0.1661, 0.667, 0.0132], ["C", 0.3332, 0.999, 0.0129], ["C", 0.1646, 0.1646, 0.0138], ["C", 0.3318, 0.4975, 0.0132], ["C", 0.4972, 0.8337, 0.0133], ["C", 0.5002, 0.3308, 0.0144], ["C", 0.6667, 0.6657, 0.0151], ["C", 0.8332, 0.9976, 0.0131], ["C", 0.6651, 0.164, 0.0136], ["C", 0.8333, 0.4986, 0.0146], ["C", 0.0007, 0.832, 0.013], ["C", 0.0009, 0.3346, 0.0145], ["Si", 0.1667, 0.6676, 0.0561], ["Si", 0.333, 0.9988, 0.0556], ["Si", 0.1665, 0.1662, 0.0562], ["Si", 0.333, 0.4993, 0.0561], ["Si", 0.4984, 0.8332, 0.056], ["Si", 0.5, 0.333, 0.0567], ["Si", 0.6662, 0.6662, 0.057], ["Si", 0.8335, 0.9991, 0.0572], ["Si", 0.6653, 0.1658, 0.0572], ["Si", 0.8334, 0.5001, 0.0568], ["Si", 0.0013, 0.8335, 0.056], ["Si", 0.0008, 0.3343, 0.0574], ["C", 0.1667, 0.5, 0.0708], ["C", 0.3333, 0.8333, 0.0708], ["C", 0.1667, 1.0, 0.0708], ["C", 0.3333, 0.3333, 0.0708], ["C", 0.5, 0.6667, 0.0708], ["C", 0.5, 0.1667, 0.0708], ["C", 0.6667, 0.5, 0.0708], ["C", 0.8333, 0.8333, 0.0708], ["C", 0.6667, 1.0, 0.0708], ["C", 0.8333, 0.3333, 0.0708], ["C", 0.0, 0.6667, 0.0708], ["C", 0.0, 0.1667, 0.0708], ["Si", 0.1667, 0.5, 0.1135], ["Si", 0.3333, 0.8333, 0.1135], ["Si", 0.1667, 1.0, 0.1135], ["Si", 0.3333, 0.3333, 0.1135], ["Si", 0.5, 0.6667, 0.1135], ["Si", 0.5, 0.1667, 0.1135], ["Si", 0.6667, 0.5, 0.1135], ["Si", 0.8333, 0.8333, 0.1135], ["Si", 0.6667, 1.0, 0.1135], ["Si", 0.8333, 0.3333, 0.1135], ["Si", 0.0, 0.6667, 0.1135], ["Si", 0.0, 0.1667, 0.1135], ["C", 0.1667, 0.6667, 0.1277], ["C", 0.3333, 0.0, 0.1277], ["C", 0.1667, 0.1667, 0.1277], ["C", 0.3333, 0.5, 0.1277], ["C", 0.5, 0.8333, 0.1277], ["C", 0.5, 0.3333, 0.1277], ["C", 0.6667, 0.6667, 0.1277], ["C", 0.8333, 0.0, 0.1277], ["C", 0.6667, 0.1667, 0.1277], ["C", 0.8333, 0.5, 0.1277], ["C", 0.0, 0.8333, 0.1277], ["C", 0.0, 0.3333, 0.1277], ["Si", 0.1667, 0.6667, 0.1702], ["Si", 0.3333, 0.0, 0.1702], ["Si", 0.1667, 0.1667, 0.1702], ["Si", 0.3333, 0.5, 0.1702], ["Si", 0.5, 0.8333, 0.1702], ["Si", 0.5, 0.3333, 0.1702], ["Si", 0.6667, 0.6667, 0.1702], ["Si", 0.8333, 0.0, 0.1702], ["Si", 0.6667, 0.1667, 0.1702], ["Si", 0.8333, 0.5, 0.1702], ["Si", 0.0, 0.8333, 0.1702], ["Si", 0.0, 0.3333, 0.1702], ["C", 1.0, 0.5, 0.1843], ["C", 0.1667, 0.8333, 0.1843], ["C", 0.0, 0.0, 0.1843], ["C", 0.1667, 0.3333, 0.1843], ["C", 0.3333, 0.6667, 0.1843], ["C", 0.3333, 0.1667, 0.1843], ["C", 0.5, 0.5, 0.1843], ["C", 0.6667, 0.8333, 0.1843], ["C", 0.5, 1.0, 0.1843], ["C", 0.6667, 0.3333, 0.1843], ["C", 0.8333, 0.6667, 0.1843], ["C", 0.8333, 0.1667, 0.1843], ["Si", 1.0, 0.5, 0.2269], ["Si", 0.1667, 0.8333, 0.2269], ["Si", 0.0, 0.0, 0.2269], ["Si", 0.1667, 0.3333, 0.2269], ["Si", 0.3333, 0.6667, 0.2269], ["Si", 0.3333, 0.1667, 0.2269], ["Si", 0.5, 0.5, 0.2269], ["Si", 0.6667, 0.8333, 0.2269], ["Si", 0.5, 1.0, 0.2269], ["Si", 0.6667, 0.3333, 0.2269], ["Si", 0.8333, 0.6667, 0.2269], ["Si", 0.8333, 0.1667, 0.2269], ["C", 0.1667, 0.6667, 0.2411], ["C", 0.3333, 0.0, 0.2411], ["C", 0.1667, 0.1667, 0.2411], ["C", 0.3333, 0.5, 0.2411], ["C", 0.5, 0.8333, 0.2411], ["C", 0.5, 0.3333, 0.2411], ["C", 0.6667, 0.6667, 0.2411], ["C", 0.8333, 0.0, 0.2411], ["C", 0.6667, 0.1667, 0.2411], ["C", 0.8333, 0.5, 0.2411], ["C", 0.0, 0.8333, 0.2411], ["C", 0.0, 0.3333, 0.2411], ["H", 0.1667, 0.6667, 0.2652], ["H", 0.3333, 0.0, 0.2652], ["H", 0.1667, 0.1667, 0.2652], ["H", 0.3333, 0.5, 0.2652], ["H", 0.5, 0.8333, 0.2652], ["H", 0.5, 0.3333, 0.2652], ["H", 0.6667, 0.6667, 0.2652], ["H", 0.8333, 0.0, 0.2652], ["H", 0.6667, 0.1667, 0.2652], ["H", 0.8333, 0.5, 0.2652], ["H", 0.0, 0.8333, 0.2652], ["H", 0.0, 0.3333, 0.2652], ["O", 0.3369, 0.3348, 0.7088], ["Hf", 0.8245, 0.6929, 0.8166], ["Hf", 0.749, 0.0104, 0.8212], ["O", 0.6738, 0.331, 0.9638], ["O", 0.8128, 0.5326, 0.9044], ["O", 0.6614, 0.8282, 0.6561], ["Hf", 0.6534, 0.7759, 0.7603], ["O", 0.2433, 0.858, 0.7701], ["O", 0.1712, 0.834, 0.9596], ["Nd", 0.7046, 0.0881, 0.9154], ["N", 0.2036, 0.1568, 0.9014], ["O", 0.8386, 0.3348, 0.7046], ["O", 0.6504, 0.3261, 0.6545], ["O", 0.9236, 0.6349, 0.7802], ["Hf", 0.3627, 0.3845, 0.8812], ["O", 0.647, 0.9786, 0.8639], ["O", 0.632, 0.0098, 0.7112], ["Nd", 0.8038, 0.764, 0.6908], ["Nd", 0.8104, 0.482, 0.7404], ["O", 0.5504, 0.7197, 0.7188], ["Hf", 0.1516, 0.1487, 0.6826], ["O", 0.8531, 0.8297, 0.7434], ["Hf", 0.1937, 0.7719, 0.868], ["O", 0.1373, 0.6207, 0.835], ["O", 0.1424, 0.5158, 0.7066], ["O", 0.6738, 0.2268, 0.8808], ["O", 0.8164, 0.293, 0.7678], ["O", 0.942, 0.1822, 0.8184], ["Hf", 0.5013, 0.8251, 0.684], ["Nd", 0.9702, 0.16, 0.7628], ["O", 0.9709, 0.2792, 0.9132], ["O", 0.014, 0.8706, 0.8071], ["O", 0.1447, 0.5336, 0.7776], ["O", 0.2501, 0.2896, 0.8436], ["O", 0.5134, 0.1921, 0.7075], ["O", 0.3176, 0.502, 0.9104], ["N", 0.3581, 0.9713, 0.8942], ["O", 0.3274, 0.6604, 0.9617], ["N", 0.3327, 0.1741, 0.6573], ["O", 0.652, 0.6217, 0.7877], ["Hf", 0.0517, 0.8507, 0.7613], ["Hf", 0.5097, 0.0692, 0.8537], ["O", 0.3269, 0.1702, 0.9636], ["Hf", 0.1192, 0.4648, 0.9323], ["O", 0.8252, 0.6511, 0.9641], ["Hf", 0.3557, 0.8438, 0.9308], ["Hf", 0.1197, 0.6788, 0.6861], ["O", 0.4829, 0.2417, 0.7702], ["O", 0.9981, 0.9905, 0.9616], ["O", 0.6752, 0.6707, 0.9149], ["Nd", 0.947, 0.4215, 0.811], ["N", 0.5496, 0.5223, 0.8574], ["Hf", 0.5131, 0.373, 0.6826], ["Hf", 0.6692, 0.4781, 0.9373], ["N", 0.52, 0.821, 0.9103], ["Hf", 0.6677, 0.1702, 0.6829], ["N", 0.1396, 0.3201, 0.9602], ["Hf", 0.3659, 0.1416, 0.9219], ["Hf", 0.0074, 0.3429, 0.6831], ["O", 0.0281, 0.2027, 0.7105], ["Hf", 0.3116, 0.1992, 0.7453], ["Nd", 0.5873, 0.0914, 0.7621], ["Hf", 0.5043, 0.6609, 0.9364], ["O", 0.3397, 0.6778, 0.6556], ["O", 0.6631, 0.5218, 0.7094], ["N", 0.5079, 0.9996, 0.6571], ["O", 0.5145, 0.5017, 0.9643], ["O", 0.5062, 0.5065, 0.6535], ["N", 0.7897, 0.8506, 0.8388], ["N", 0.1732, 0.8416, 0.6564], ["Hf", 0.3272, 0.0005, 0.6831], ["O", 0.016, 0.5072, 0.6542], ["O", 0.3212, 0.818, 0.7047], ["Nd", 0.959, 0.7911, 0.9232], ["O", 0.3457, 0.8795, 0.8344], ["O", 0.0455, 0.8256, 0.8719], ["O", 0.652, 0.8184, 0.9643], ["O", 0.1265, 0.0692, 0.768], ["O", 0.1499, 0.3184, 0.6544], ["Nd", 0.0554, 0.0402, 0.8518], ["N", 0.193, 0.0291, 0.7128], ["N", 0.5077, 0.3418, 0.9074], ["O", 0.0028, 0.4981, 0.9631], ["O", 0.9941, 0.6967, 0.7171], ["N", 0.8761, 0.9732, 0.9015], ["O", 0.4413, 0.7274, 0.7778], ["O", 0.9933, 0.9963, 0.656], ["O", 0.4978, 0.2447, 0.8427], ["O", 0.6126, 0.0909, 0.8138], ["Hf", 0.2708, 0.7301, 0.7974], ["O", 0.8361, 0.1876, 0.6545], ["Nd", 0.3074, 0.5365, 0.7407], ["Nd", 0.4451, 0.3856, 0.8101], ["Hf", 0.6648, 0.4142, 0.8697], ["N", 0.5006, 0.0108, 0.9572], ["O", 0.1694, 0.6657, 0.9075], ["O", 0.8441, 0.6576, 0.6536], ["Hf", 0.6896, 0.816, 0.8804], ["Hf", 0.0455, 0.1433, 0.9283], ["N", 0.7366, 0.9779, 0.7756], ["O", 0.8125, 0.5127, 0.8357], ["O", 0.285, 0.3505, 0.7682]]}, "definitions": "The barrier for holes is the channel's valence edge less the insulator's, and that for electrons is the insulator's conduction edge less the channel's. By our own rule, the glass's valence edge passes over one filled level for every 20 anions, which in oxides usually puts it 0.2 to 0.7 eV under the highest, and with nitrogen can put it further. Its conduction edge passes over up to as many empty levels that are spread over fewer than ten atoms.", "run_times": ["r²SCAN and HSE06 on the channel's crystal in our DFT code (8 atoms): 8 s on 16 vCPUs (Intel Xeon).", "melt, quench and vibrations of the glass with PET-MAD, 6 runs (99 atoms): 1,152 to 2,224 s each on 4 vCPUs (AMD EPYC, Intel Xeon).", "r²SCAN relaxation of the glass in our DFT code, 6 runs (99 atoms): 257 to 959 s each on 16 vCPUs (Intel Xeon).", "levels of the glass in our DFT code, once with HSE06 and twice with dielectric-dependent PBE0, 6 runs (99 atoms): 677 to 1,333 s each on 16 vCPUs (Intel Xeon).", "melt and quench of the insulator on the channel with PET-MAD, 10 runs (270 atoms): 769 to 2,527 s each on 16 vCPUs (AMD EPYC, Intel Xeon).", "r²SCAN relaxation of the stack in our DFT code, 10 runs (366 atoms): 341 to 886 s each on 16 vCPUs (Intel Xeon)."]}